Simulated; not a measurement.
{"formula": "CaMgSi2O6", "space_group": "C2/c", "property": "vacancy", "of": {"defect": "O vacancy", "site": ["O", "8f", 0.1382, 0.2505, 0.6798], "charge": 0}, "method": {"name": "r²SCAN supercell, relaxed in a fixed cell", "program": "dft", "known_error": "In 25 pure metals the vacancy's energy was 0.3 eV from the measured one on average and up to 1.1 eV off, and O's in twelve oxides 0.8 eV and up to 1.9; no alloy or metallic compound was checked, and of magnetic compounds only two oxides, whose O vacancies were 0.3 and 0.9 eV too high."}, "notes": ["It is in a supercell of 120 atoms that repeats every 10.3 Å.", "In the compound the chemical potential of O is at most its element's, and wherever it is lower, the vacancy costs less by as much.", "Only the neutral defect was calculated, though in a crystal with a gap a charged one may cost less.", "An element's sites are numbered in the order in which the structure lists them.", "The remaining notes are on the crystal's structure and ground state.", "The gap in r²SCAN is typically 20 to 30% too narrow, by our tests."], "caution": "The crystal's structure or ground state is in some doubt; see the notes after the results.", "structure": {"cell": {"a": 9.759, "b": 8.907, "c": 5.26, "beta": 105.98}, "sites": [["Ca", "4e", 0, 0.1993, 0.25], ["Mg", "4e", 0, 0.5913, 0.25], ["Si", "8f", 0.2136, 0.0935, 0.7691], ["O", "8f", 0.1157, 0.4123, 0.1425], ["O", "8f", 0.1382, 0.2505, 0.6798], ["O", "8f", 0.1494, 0.0174, 0.0028]], "relaxed_in": "r²SCAN", "starting_structure": "a measured one from the Crystallography Open Database"}, "values": {"formation_energy_with_its_atom_put_in_its_element_eV": 6.01, "the_same_with_no_atom_moved_eV": 6.35, "element_as": "O₂ molecules", "change_of_net_moment_muB": 0.0}, "ground_state": {"method": "r²SCAN", "program": "dft", "energy_above_hull_meV_per_atom": 0, "magnetic_order": "none"}, "notes_on_the_results": {"notes": ["Of the sites that DFT relaxed, the cheapest is O2.", "Relaxing moves the nearest atom, Si, by 0.19 Å inwards.", "The crystal's gap in r²SCAN is 5.96 eV, and the vacancy leaves 2.0 electrons in it, about 1.9 eV above the valence band.", "A learned potential (PET-OMat) gave DFT its first guesses, and found no other low minimum by pushing the atoms around this vacancy. Also relaxed: O1, 0.27 eV higher (its largest move is Si's 0.20 Å and its highest filled level lies about 1.7 eV above the valence band); O3, 0.36 eV higher (its largest move is O's 0.28 Å, its shortest new contact is Si–Si at 2.63 Å and its highest filled level lies about 0.8 eV above the valence band).", "The remaining notes are on the crystal's structure and ground state.", "Learned potentials relaxed some other structures of this formula and put them higher, and DFT didn't calculate them, so one may still be lower."]}, "run_times": {"this_property": ["The learned potential PET-OMat, relaxations of a supercell with a vacancy (119 atoms, 3 defect positions): 2.1 min on 16 vCPUs (AMD EPYC).", "r²SCAN relaxation in a fixed cell, 4 runs (4 k-points): from 27 s (119 atoms, 6 steps) to 32 s (120 atoms, 5 steps) on 16 vCPUs (AMD EPYC), summing to 2.0 min.", "r²SCAN single point, 10 runs (119 atoms): from 19 s (4 k-points) to 55 s (12 k-points) on 16 vCPUs (AMD EPYC), summing to 5.4 min.", "r²SCAN single point, 2 runs (20 atoms): 9 s (24 k-points) and 27 s (72 k-points) on 4 vCPUs (AMD EPYC).", "Together these used 2.6 vCPU-hours.", "Its runs, timed or not, include those on the perfect crystal, but not any shared ones behind its element's energy."]}}